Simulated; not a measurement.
{"formula": "Cs2KZn2F7", "space_group": "I4/mmm", "property": "electric field gradients and quadrupole couplings", "method": {"name": "r²SCAN", "program": "dft", "known_error": "In our tests on 74 crystals, 83 quadrupole couplings of various elements lay typically 10% from the measured ones, and within 25% four times in five, though small ones can be far off."}, "notes": ["The gradients are for atoms at rest. Vzz is the tensor's principal value of largest size. A coupling is the size of eQVzz/h, for the isotope's tabulated quadrupole moment Q (Stone, IAEA, INDC(NDS)-0833, 2021). A site's number counts its element's sites in the structure's order.", "The remaining notes are on the crystal's structure and ground state.", "The gap of a halide in r²SCAN is typically 25 to 35% too narrow, by our tests."], "values": {"sites": {"Cs": {"Vzz_1e21_V_per_m2": 3.67, "asymmetry": 0.0, "isotope": "133Cs", "quadrupole_coupling_size_MHz": 0.304, "highest_NQR_line_MHz": 0.065}, "K": {"Vzz_1e21_V_per_m2": -0.025, "asymmetry": 0.0, "isotope": "39K", "quadrupole_coupling_size_MHz": 0.036, "highest_NQR_line_MHz": 0.018}, "Zn": {"Vzz_1e21_V_per_m2": -3.07, "asymmetry": 0.0, "Vzz_axis": "along c (towards a neighbouring F)", "isotope": "67Zn", "quadrupole_coupling_size_MHz": 9.06, "highest_NQR_line_MHz": 2.72}, "F1": {"Vzz_1e21_V_per_m2": 10.5, "asymmetry": 0.0}, "F2": {"Vzz_1e21_V_per_m2": 6.53, "asymmetry": 0.0}, "F3": {"Vzz_1e21_V_per_m2": 9.0, "asymmetry": 0.04}}}, "structure": {"cell": {"a": 4.167, "c": 22.664}, "sites": [["Cs", "4e", 0, 0, 0.1835], ["K", "2a", 0, 0, 0], ["Zn", "4e", 0, 0, 0.4122], ["F", "2b", 0, 0, 0.5], ["F", "4e", 0, 0, 0.3241], ["F", "8g", 0, 0.5, 0.0861]], "relaxed_in": "r²SCAN", "starting_structure": "a calculated one from the Alexandria database"}, "ground_state": {"method": "r²SCAN", "program": "dft", "energy_above_hull_meV_per_atom": 8, "magnetic_order": "none"}, "run_times": {"this_property": ["r²SCAN single point with electric field gradients (12 atoms, 243 k-points): 20 s on 4 vCPUs (Intel Xeon)."]}}